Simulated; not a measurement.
{"formula": "VS", "space_group": "Cmcm", "property": "band gap and magnetic moments under pressure", "method": {"name": "r²SCAN, from cells of slightly less and more volume with the shape and atoms relaxed, at 0 K", "program": "dft", "known_error": "In our tests of r²SCAN on nine mostly stiff crystals without moments, the gap's dE/d ln V was on average 1.0 eV from the measured one and its dE/dP 7 meV per GPa, though a soft crystal's error per GPa can be many times that, and those tests say nothing of a magnet's slopes."}, "notes": ["The remaining notes are on the crystal's structure and ground state.", "The crystal's structure is within 0.1 Å of space group P6_3/mmc.", "r²SCAN can choose the wrong magnetic order, or give one to a crystal that really has none."], "caution": "The crystal's structure or ground state is in some doubt; see the notes after the results.", "structure": {"cell": {"a": 3.483, "b": 6.154, "c": 5.848}, "sites": [["V", "4a", 0, 0, 0], ["S", "4c", 0, 0.3296, 0.25]], "relaxed_in": "r²SCAN", "starting_structure": "a measured one from the Crystallography Open Database"}, "values": {"gap_slope_with_pressure_meV_per_GPa": -24.6, "gap_slope_with_log_volume_eV": 2.36, "least_direct_gap_slope_with_log_volume_eV": 2.12, "log_moment_slope_with_log_volume": 0.5, "hydrostatic_bulk_modulus_GPa": 95.7}, "ground_state": {"method": "r²SCAN", "program": "dft", "energy_above_hull_meV_per_atom": 0, "band_gap_eV": 1.2, "magnetic_order": "antiferromagnetic"}, "notes_on_the_results": {"notes": ["With 2% less and more volume (steps of 0.02 in ln V), and the shape and atoms relaxed, in the same magnetic order, the pressure changes by +1.98 and −1.84 GPa, which is a bulk modulus of 95.7 GPa. Each 1% of volume changes a by 0.42%, b by 0.37% and c by 0.20%.", "The r²SCAN gap changes by −48 meV when squeezed and by +47 meV when stretched, so dE/d ln V is 2.36 eV and dE/dP is −24.6 meV per GPa.", "The least direct gap changes by −43 meV when squeezed and by +42 meV when stretched, so its dE/d ln V is 2.12 eV and its dE/dP is −22.2 meV per GPa.", "The integral of the spin density's size, which is 1.35 μB per atom, changes by −1.04% when squeezed and by +0.97% when stretched, so d ln m/d ln V is 0.50.", "The remaining notes are on the crystal's structure and ground state.", "Its volume ends 11% larger than in the measured structure from which it began, which is beyond the usual error.", "The crystal's relaxation began in space group Pnma with 8 atoms in the primitive cell, and ended within 0.03 Å of the higher symmetry of space group Cmcm.", "In its magnetic order, a distortion shifts atoms by up to 0.09 Å, which is averaged out in the structure that is given.", "Without a U, the gap in r²SCAN of a compound with moments on an open d shell can be several times too narrow."]}, "run_times": {"this_property": ["r²SCAN relaxation in a fixed cell, 6 runs (16 atoms, 160 k-points, spin-polarised): from 29 s (1 step) to 70 s (4 steps) on 16 vCPUs, summing to 4.2 min.", "r²SCAN single point with band energies, 3 runs (16 atoms, 160 k-points, spin-polarised): from 12 s to 29 s (both of those: bands at 46 k-points) on 16 vCPUs (AMD EPYC), summing to 56 s.", "Together these used 83 vCPU-minutes."]}}